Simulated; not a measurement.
{"formula": "La2Ga5Al3", "space_group": "Ibam", "property": "relaxed structure and formation energy", "method": {"name": "r²SCAN", "program": "dft", "known_error": "On alloys and other crystals with few anions or none in our tests, it missed measured formation enthalpies by 0.05 eV per atom and volumes by 1.5% on average. Its competing phases and elements may have used any of our builds. Put on one zero, their energies agreed within 0.13 meV per atom in nine of ten, but about one magnetic run in fifty ended in another state."}, "notes": ["A learned potential took the relaxation's first steps, and DFT finished it. No distortion of lower symmetry was looked for, except any that an order of spins or orbitals brings, so the crystal may be unstable against one.", "The hull is built from a list of measured and predicted phases of these elements, in the same method. Most of those were relaxed by a learned potential and then loosely by DFT, which in a few left the potential's cell as it was.", "The states at the Fermi level are averaged over about 0.1 eV.", "A label such as Ga1 counts that element's sites, in the structure's order.", "The formation energy is relative to double hcp La, α-Ga and fcc Al.", "Our list of phases has no other structure of this formula, so none was compared."], "structure": {"cell": {"a": 10.337, "b": 12.652, "c": 6.31}, "sites": [["La", "8j", 0.2398, 0.1257, 0], ["Ga", "4a", 0, 0, 0.25], ["Ga", "8g", 0, 0.2665, 0.25], ["Ga", "8j", 0.1409, 0.3838, 0], ["Al", "4b", 0.5, 0, 0.25], ["Al", "8j", 0.1166, 0.868, 0]], "relaxed_in": "r²SCAN", "before_relaxation": {"source": "a calculated one from the Alexandria database", "space_group": "Ibam", "cell": {"a": 10.403, "b": 12.728, "c": 6.331}, "sites": [["La", "8j", 0.2404, 0.126, 0], ["Ga", "4a", 0, 0, 0.25], ["Ga", "8g", 0, 0.266, 0.25], ["Ga", "8j", 0.1419, 0.3842, 0], ["Al", "4b", 0.5, 0, 0.25], ["Al", "8j", 0.1166, 0.8682, 0]]}}, "values": {"formation_energy_eV_per_atom": -0.516, "energy_above_hull_meV_per_atom": 37, "cohesive_energy_eV_per_atom": 3.8, "band_gap_eV": 0.0, "states_at_fermi_level_per_eV_per_atom": 0.34, "unenhanced_sommerfeld_coefficient_mJ_per_K2_per_mol_of_atoms": 0.81, "density_g_per_cm3": 5.69, "volume_Å3_per_atom": 20.63, "magnetic_order": "none", "dimensions_of_bonding": 3, "is_polar": false, "nearest_neighbours_Å": {"Ga–Al": 2.51, "Ga–Ga": 2.61, "La–Ga": 3.3}, "neighbours": {"La": "10 Ga at 3.30 to 3.44 Å and 6 Al (2 at 3.40, 1 at 3.41 and 3 at 3.50 Å)", "Ga1": "4 Al at 2.59 Å, 2 Ga at 3.16 Å and 4 La at 3.34 Å", "Ga2": "5 Ga (2 at 2.61, 2 at 3.16 and 1 at 3.37 Å), 3 Al (2 at 2.62 and 1 at 2.95 Å) and 4 La (2 at 3.40 and 2 at 3.44 Å)", "Ga3": "3 Al (1 at 2.51 and 2 at 2.60 Å), 2 Ga at 2.61 Å and 4 La (1 at 3.30, 2 at 3.39 and 1 at 3.42 Å)", "Al1": "6 Ga (4 at 2.60 and 2 at 2.95 Å), 2 Al at 3.16 Å and 4 La at 3.50 Å [distorted cuboctahedron]", "Al2": "5 Ga (1 at 2.51, 2 at 2.59 and 2 at 2.62 Å) and 4 La (2 at 3.40, 1 at 3.41 and 1 at 3.50 Å)"}, "lowest_mixture_of_other_formulas": [{"formula": "LaGa2Al2", "space_group": "I4/mmm", "share_of_atoms": 0.75, "formation_energy_eV_per_atom": -0.551, "structure_is_from": "the Materials Project"}, {"formula": "LaGa3", "space_group": "C2/m", "share_of_atoms": 0.133, "formation_energy_eV_per_atom": -0.682, "structure_is_by_analogy": true}, {"formula": "LaGa6", "space_group": "C2/m", "share_of_atoms": 0.117, "formation_energy_eV_per_atom": -0.419, "structure_is_from": "our own calculations"}], "energy_above_that_mixture_meV_per_atom": 37}, "notes_on_the_results": {"notes": ["The relaxed crystal is itself among the listed phases, one from Alexandria.", "No lower state came from starting with parallel or opposed spins."]}, "run_times": {"relaxation_and_ground_state": ["The learned potential PET-MAD, first guess at the structure, which DFT may not use (20 atoms): 27 s on 4 vCPUs (AMD EPYC).", "r²SCAN single point, 2 runs (20 atoms): 16 s (96 k-points, light settings) and 27 s (24 k-points, spin-polarised) on 4 vCPUs (AMD EPYC).", "r²SCAN single point, 8 runs: from 13 s (20 atoms, 256 k-points) to 28 s (20 atoms, 96 k-points, spin-polarised, light settings) on 16 vCPUs (AMD EPYC), summing to 2.5 min.", "r²SCAN relaxation, 2 runs (20 atoms): 14 s (96 k-points, 5 steps) and 24 s (256 k-points, 4 steps) on 16 vCPUs (AMD EPYC).", "r²SCAN single point with band energies (20 atoms, 144 k-points, bands at 117 k-points): 29 s on 16 vCPUs (AMD EPYC).", "Together these used 62 vCPU-minutes."]}}